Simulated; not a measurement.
{"formula": "MnMoS4", "space_group": "Cmm2", "property": "band gap and magnetic moments under pressure", "method": {"name": "r²SCAN+rVV10, from cells of slightly less and more volume with the shape and atoms relaxed, at 0 K", "program": "dft", "known_error": "In our tests of r²SCAN on nine mostly stiff crystals without moments, the gap's dE/d ln V was on average 1.0 eV from the measured one and its dE/dP 7 meV per GPa, though a soft crystal's error per GPa can be many times that, and those tests say nothing of a magnet's slopes."}, "notes": ["Its molecules, chains or layers are only weakly bound to one another, so the modulus, and any slope per GPa, is rough.", "The remaining notes are on the crystal's structure and ground state.", "r²SCAN+rVV10 can choose the wrong magnetic order, or give one to a crystal that really has none."], "caution": "Some of these results are doubtful; see the notes after them.", "structure": {"cell": {"a": 3.231, "b": 12.236, "c": 5.384}, "sites": [["Mn", "2a", 0, 0, 0], ["Mo", "2b", 0, 0.5, 0.4942], ["S", "4e", 0, 0.1227, 0.6728], ["S", "4e", 0, 0.3798, 0.1503]], "relaxed_in": "r²SCAN+rVV10", "starting_structure": "a calculated one from the Open Quantum Materials Database"}, "values": {"gap_slope_with_pressure_meV_per_GPa": -14.0, "gap_slope_with_log_volume_eV": 0.48, "least_direct_gap_slope_with_log_volume_eV": -0.53, "log_moment_slope_with_log_volume": 0.87, "hydrostatic_bulk_modulus_GPa": 34.6}, "ground_state": {"method": "r²SCAN+rVV10", "program": "dft", "energy_above_hull_meV_per_atom": 188, "band_gap_eV": 0.12, "magnetic_order": "antiferromagnetic"}, "notes_on_the_results": {"notes": ["With 1% less and more volume (steps of 0.01 in ln V), and the shape and atoms relaxed, in the same magnetic order, the pressure changes by +0.36 and −0.33 GPa, which is a bulk modulus of 34.6 GPa. Each 1% of volume changes a by 0.08%, b by 0.75% and c by 0.16%.", "The r²SCAN+rVV10 gap changes by −5 meV when squeezed and by +4 meV when stretched, so dE/d ln V is 0.48 eV and dE/dP is −14.0 meV per GPa.", "The least direct gap changes by +6 meV when squeezed and by −5 meV when stretched, so its dE/d ln V is −0.53 eV and its dE/dP is 15.3 meV per GPa.", "The integral of the spin density's size, which is 0.59 μB per atom, changes by −0.87% when squeezed and by +0.87% when stretched, so d ln m/d ln V is 0.87.", "In this method a strain lowers the structure's energy, so it is mechanically unstable, and these results are for it with its symmetry kept.", "A slope of under 1 eV in the volume is within the method's error, so even its sign is unsure.", "The remaining notes are on the crystal's structure and ground state.", "Calculated moments can open a gap as narrow as this crystal's in one that is really a metal, as r²SCAN's do in TaSe₂, though a real gap may also be wider."]}, "run_times": {"this_property": ["r²SCAN+rVV10 relaxation in a fixed cell, 6 runs (12 atoms, 180 k-points, spin-polarised): from 13 s (1 step) to 44 s (5 steps) on 16 vCPUs, summing to 2.2 min.", "r²SCAN+rVV10 single point with band energies, 3 runs (12 atoms, 180 k-points, bands at 136 k-points, spin-polarised): 18 to 25 s each on 16 vCPUs (Intel Xeon), summing to 63 s.", "Together these used 53 vCPU-minutes."]}}